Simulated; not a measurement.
{"formula": "La2CdPdO6", "space_group": "P2_1/c", "property": "effective masses", "method": {"name": "r²SCAN without spin–orbit coupling or phonons, as the bare bands' conductivity masses, averaged over each edge's carriers at 300 K", "program": "The DFT code and BoltzTraP2 26.3.1", "known_error": "We have no test on the edges of a gap that may lie between d levels, whose masses depend strongly on the functional."}, "notes": ["A carrier's mass is the harmonic mean over directions.", "The distance to the next band is the least at one k-point, among the states within 0.1 eV of the edge.", "Coordinates of k are in the reciprocal axes of the conventional cell.", "The remaining notes are on the crystal's structure and ground state.", "The gap of an oxide of Zn, Cd, In or tetravalent Sn in r²SCAN is often half the real one."], "caution": "Some of these results are doubtful; see the notes after them.", "values": {"electron_mass_mₑ": 1.7, "electron_masses_by_direction_mₑ": {"along b": 1.5, "at 11° from the normal to the ab plane": 1.6, "at 11° from a": 2.1}, "electron_density_of_states_mass_mₑ": 2.9, "effective_density_of_conduction_states_at_300_K_per_cm3": 1.2e+20, "conduction_bottom_at": "zone-boundary point k = (0.5, 0.5, −0.5)", "distance_to_the_next_conduction_band_eV": 0.0, "hole_mass_mₑ": 2.8, "hole_masses_by_direction_mₑ": {"along a": 2.4, "along b": 2.4, "normal to the ab plane": 4.1}, "hole_density_of_states_mass_mₑ": 4.5, "effective_density_of_valence_states_at_300_K_per_cm3": 2.4e+20, "valence_top_at": "zone-boundary point k = (0.5, 0.5, −0.5)", "distance_to_the_next_valence_band_eV": 0.0}, "structure": {"cell": {"a": 5.645, "b": 5.94, "c": 9.848, "beta": 124.8}, "sites": [["La", "4e", 0.2659, 0.061, 0.7487], ["Cd", "2a", 0, 0, 0], ["Pd", "2d", 0.5, 0, 0.5], ["O", "4e", 0.1571, 0.0416, 0.2653], ["O", "4e", 0.2602, 0.6844, 0.0513], ["O", "4e", 0.3828, 0.2161, 0.0615]], "relaxed_in": "r²SCAN", "starting_structure": "a calculated one from the Alexandria database"}, "ground_state": {"method": "r²SCAN", "program": "dft", "energy_above_hull_meV_per_atom": 0, "magnetic_order": "none"}, "notes_on_the_results": {"notes": ["Two bands meet at the conduction bottom, to within 5 meV.", "Two bands meet at the valence top, to within 5 meV.", "The gap of these bands, 1.74 eV, is well under HSE06's with spin–orbit coupling, 2.91, so their edges may be other states than the real ones, or have other shapes."]}, "run_times": {"this_property": ["r²SCAN single point with band energies, 5 runs (20 atoms, 36 k-points): from 6 s (bands at 63 k-points) to 36 s (bands at 320 k-points) on 16 vCPUs, summing to 2.2 min.", "BoltzTraP2, band interpolation and Boltzmann transport (20 atoms, 8 bands, 567 irreducible k-points): 9 s on 4 vCPUs (AMD EPYC).", "Together these used 36 vCPU-minutes."]}}